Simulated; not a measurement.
{"formula": "Tl2TeS3", "space_group": "Pnma", "property": "electric field gradients and quadrupole couplings", "method": {"name": "r²SCAN+rVV10", "program": "dft", "known_error": "In our tests on 74 crystals, 83 quadrupole couplings of various elements lay typically 10% from the measured ones, and within 25% four times in five, though small ones can be far off."}, "notes": ["The gradients are for atoms at rest. Vzz is the tensor's principal value of largest size. A coupling is the size of eQVzz/h, for the isotope's tabulated quadrupole moment Q (Stone, IAEA, INDC(NDS)-0833, 2021). A site's number counts its element's sites in the structure's order.", "Spin–orbit coupling is left out, which can move the gradients at and beside Tl and Te. In our tests it moved some heavy elements' by next to nothing, and Bi's in Bi₂Se₃ by over half.", "We haven't compared a gradient at Tl with measurement, so the known error doesn't cover it.", "The remaining notes are on the crystal's structure and ground state.", "The gap in r²SCAN+rVV10 is typically 20 to 30% too narrow, by our tests.", "With spin–orbit coupling a gap in r²SCAN+rVV10 is usually too narrow, so it needn't be nearer the real one than the gap without."], "values": {"sites": {"Tl": {"Vzz_1e21_V_per_m2": -5.17, "asymmetry": 0.78}, "Te": {"Vzz_1e21_V_per_m2": -33.0, "asymmetry": 0.03}, "S1": {"Vzz_1e21_V_per_m2": 18.9, "asymmetry": 0.05, "Vzz_axis": "towards a neighbouring Te", "isotope": "33S", "quadrupole_coupling_size_MHz": 31.8, "highest_NQR_line_MHz": 15.9}, "S2": {"Vzz_1e21_V_per_m2": 17.5, "asymmetry": 0.1, "Vzz_axis": "towards a neighbouring Te", "isotope": "33S", "quadrupole_coupling_size_MHz": 29.4, "highest_NQR_line_MHz": 14.7}}}, "structure": {"cell": {"a": 8.087, "b": 13.494, "c": 5.981}, "sites": [["Tl", "8d", 0.1771, 0.079, 0.1879], ["Te", "4c", 0.3886, 0.25, 0.7433], ["S", "4c", 0.4241, 0.25, 0.3477], ["S", "8d", 0.0566, 0.1096, 0.6684]], "relaxed_in": "r²SCAN+rVV10", "starting_structure": "a calculated one from the Materials Project"}, "ground_state": {"method": "r²SCAN+rVV10", "program": "dft", "energy_above_hull_meV_per_atom": 0, "magnetic_order": "none"}, "notes_on_the_results": {"notes": ["By Löwdin's projections, S1's p orbital along the axis of Vzz holds 1.19 electrons, and the two across it 1.67 each on average; S2's p orbital along the axis of Vzz holds 1.21 electrons, and the two across it 1.69 each on average. These counts move charge from anions to cations, so they compare only between sites with like neighbours, and to about 0.03 electron. In our tests such counts followed large changes of a gradient, but not always those of about 10%."]}, "run_times": {"this_property": ["r²SCAN+rVV10 single point with electric field gradients (24 atoms, 60 k-points): 15 s on 16 vCPUs (AMD EPYC).", "r²SCAN+rVV10 single point (24 atoms, 60 k-points): 21 s on 16 vCPUs (AMD EPYC).", "Together these used 9.6 vCPU-minutes."]}}